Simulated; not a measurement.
{"formula": "AlGeI", "space_group": "Cmcm", "property": "effective masses", "method": {"name": "r²SCAN+rVV10 without spin–orbit coupling or phonons, as the bare bands' conductivity masses, averaged over each edge's carriers at 300 K", "program": "The DFT code and BoltzTraP2 26.3.1", "known_error": "In our tests against HSE06 with spin–orbit coupling, r²SCAN's mean masses were 8% off for the electrons of 12 semiconductors and 13% off for the holes of nine, which were mostly too light."}, "notes": ["The layers lie in the ac plane.", "A carrier's mass is the harmonic mean over directions.", "The distance to the next band is the least at one k-point, among the states within 0.1 eV of the edge.", "Spin–orbit coupling on its heavy atoms can change the masses markedly.", "Coordinates of k are in the reciprocal axes of the conventional cell."], "caution": "The crystal's structure or ground state is in some doubt; see the notes after the results.", "structure": {"cell": {"a": 4.281, "b": 21.168, "c": 4}, "sites": [["Al", "4c", 0, 0.0912, 0.25], ["Ge", "4c", 0, 0.5347, 0.25], ["I", "4c", 0, 0.8222, 0.25]], "relaxed_in": "r²SCAN+rVV10", "starting_structure": "a calculated one from the Alexandria database"}, "values": {"electron_mass_mₑ": 0.32, "electron_masses_by_direction_mₑ": {"along a": 0.12, "along c": 1.1, "along b": 4.7}, "electron_mass_within_layers_mₑ": 0.22, "electron_density_of_states_mass_mₑ": 0.72, "effective_density_of_conduction_states_at_300_K_per_cm3": 1.5e+19, "conduction_bottom_at": "zone-boundary point k = (0, 1, 0)", "distance_to_the_next_conduction_band_eV": 0.42, "hole_mass_mₑ": 0.34, "hole_masses_by_direction_mₑ": {"along a": 0.13, "along b": 2.1, "along c": 2.2}, "hole_mass_within_layers_mₑ": 0.24, "hole_density_of_states_mass_mₑ": 0.76, "effective_density_of_valence_states_at_300_K_per_cm3": 1.7e+19, "valence_top_at": "zone-boundary point k = (0, 1, 0)", "distance_to_the_next_valence_band_eV": 1.11}, "ground_state": {"method": "r²SCAN+rVV10", "program": "dft", "energy_above_hull_meV_per_atom": 24, "magnetic_order": "none"}, "notes_on_the_results": {"notes": ["The remaining notes are on the crystal's structure and ground state.", "The crystal's relaxation began in space group P-1 with 6 atoms in the primitive cell, and ended within 0.03 Å of the higher symmetry of space group Cmcm.", "At its size, the gap in r²SCAN+rVV10 is typically 20 to 40% too narrow, by our tests, and can be under half the real one."]}, "run_times": {"this_property": ["r²SCAN+rVV10 single point with band energies (6 atoms, 140 k-points, bands at 88 k-points): 23 s on 4 vCPUs (Intel Xeon).", "r²SCAN+rVV10 single point with band energies, 4 runs (6 atoms, 140 k-points): from 5 s (bands at 214 k-points) to 13 s (bands at 320 k-points) on 16 vCPUs (Intel Xeon), summing to 36 s.", "BoltzTraP2, band interpolation and Boltzmann transport (6 atoms, 3 bands, 545 irreducible k-points): 7 s on 4 vCPUs (AMD EPYC).", "Together these used 12 vCPU-minutes."]}}